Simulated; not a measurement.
{"formula": "C16H20N2O2", "space_group": "P1", "property": "band gap", "method": {"name": "HSE06, without phonons or spin–orbit coupling, but for the values that name the coupling", "program": "dft", "known_error": "In our tests on crystals of molecules or rare-gas atoms, HSE06's gap was 2 to 4.6 eV narrower than our G₀W₀'s and 3.8 narrower than one measured band gap, though 0.3 above one edge of absorption."}, "notes": ["Coordinates of k are in the reciprocal axes of the conventional cell."], "values": {"band_gap_eV": 5.44, "gap_type": "indirect, but nearly direct", "valence_top_at": "zone-boundary point k = (−0.5, 0.5, 0.5)", "conduction_bottom_at": "zone-boundary point k = (0, 0, 0.5)", "least_direct_gap_eV": 5.46, "least_direct_gap_at": "zone-boundary point k = (0.5, −0.5, 0)", "band_gap_with_spin_orbit_eV": 5.44}, "structure": {"cell": {"a": 7.316, "b": 7.354, "c": 13.308, "alpha": 89.7, "beta": 100.35, "gamma": 109.8}, "sites": [["C", "1a", 0, 0, 0], ["C", "1a", 0.0046, 0.449, 0.68], ["C", "1a", 0.0219, 0.2309, 0.541], ["C", "1a", 0.0276, 0.6121, 0.6065], ["C", "1a", 0.0311, 0.0288, 0.8901], ["C", "1a", 0.0598, 0.8339, 0.2683], ["C", "1a", 0.1022, 0.3077, 0.6519], ["C", "1a", 0.159, 0.9159, 0.8636], ["C", "1a", 0.1839, 0.427, 0.413], ["C", "1a", 0.2097, 0.5976, 0.3463], ["C", "1a", 0.253, 0.2177, 0.1323], ["C", "1a", 0.3181, 0.9501, 0.0498], ["C", "1a", 0.3548, 0.9718, 0.9396], ["C", "1a", 0.4228, 0.7431, 0.3768], ["C", "1a", 0.4324, 0.9972, 0.5055], ["C", "1a", 0.4562, 0.276, 0.1994], ["C", "1a", 0.4703, 0.8293, 0.4842], ["C", "1a", 0.4742, 0.0763, 0.6053], ["C", "1a", 0.4832, 0.5137, 0.9823], ["C", "1a", 0.5071, 0.51, 0.8813], ["C", "1a", 0.5101, 0.9941, 0.1262], ["C", "1a", 0.5514, 0.742, 0.5655], ["C", "1a", 0.5562, 0.9893, 0.6856], ["C", "1a", 0.5869, 0.4744, 0.1693], ["C", "1a", 0.5949, 0.8218, 0.665], ["C", "1a", 0.6159, 0.4726, 0.0606], ["C", "1a", 0.6635, 0.4631, 0.8566], ["C", "1a", 0.7338, 0.1677, 0.2771], ["C", "1a", 0.7726, 0.4263, 0.0352], ["C", "1a", 0.7959, 0.4209, 0.9338], ["C", "1a", 0.9529, 0.5278, 0.4955], ["C", "1a", 0.9618, 0.6846, 0.4203], ["H", "1a", 0.0662, 0.5098, 0.7586], ["H", "1a", 0.0762, 0.1864, 0.7016], ["H", "1a", 0.1044, 0.1835, 0.8816], ["H", "1a", 0.0938, 0.1364, 0.5162], ["H", "1a", 0.0778, 0.7607, 0.8661], ["H", "1a", 0.1121, 0.7939, 0.2031], ["H", "1a", 0.1537, 0.9802, 0.2988], ["H", "1a", 0.1832, 0.7036, 0.6151], ["H", "1a", 0.1872, 0.9405, 0.7858], ["H", "1a", 0.1939, 0.5365, 0.2689], ["H", "1a", 0.2626, 0.3815, 0.6619], ["H", "1a", 0.2357, 0.796, 0.0574], ["H", "1a", 0.362, 0.5508, 1.0018], ["H", "1a", 0.3709, 0.0697, 0.4444], ["H", "1a", 0.4043, 0.545, 0.8216], ["H", "1a", 0.441, 0.8814, 0.9267], ["H", "1a", 0.4441, 0.1224, 0.932], ["H", "1a", 0.4317, 0.2966, 0.2768], ["H", "1a", 0.4405, 0.857, 0.3226], ["H", "1a", 0.4434, 0.2072, 0.6195], ["H", "1a", 0.5244, 0.668, 0.367], ["H", "1a", 0.5176, 0.5803, 0.1815], ["H", "1a", 0.5828, 0.6123, 0.5494], ["H", "1a", 0.5903, 0.0519, 0.7633], ["H", "1a", 0.6602, 0.7536, 0.727], ["H", "1a", 0.682, 0.4595, 0.7776], ["H", "1a", 0.7291, 0.5162, 0.2219], ["H", "1a", 0.7252, 0.2526, 0.3417], ["H", "1a", 0.747, 0.0312, 0.3031], ["H", "1a", 0.794, 0.4433, 0.4872], ["H", "1a", 0.8655, 0.2456, 0.2458], ["H", "1a", 0.8788, 0.3944, 0.0941], ["H", "1a", 0.847, 0.3684, 0.6765], ["H", "1a", 0.8629, 0.149, 0.5299], ["H", "1a", 0.9184, 0.3839, 0.9157], ["H", "1a", 0.8876, 0.9832, 0.8384], ["H", "1a", 0.9165, 0.0844, 0.0234], ["H", "1a", 0.9205, 0.8472, 0.01], ["H", "1a", 0.9098, 0.8345, 0.2433], ["H", "1a", 0.9443, 0.7043, 0.6211], ["O", "1a", 0.1513, 0.3197, 0.1382], ["O", "1a", 0.2856, 0.3249, 0.4074], ["O", "1a", 0.6152, 0.8963, 0.1206], ["O", "1a", 0.8678, 0.7929, 0.4272], ["N", "1a", 0.0509, 0.3933, 0.4746], ["N", "1a", 0.0626, 0.6909, 0.3442], ["N", "1a", 0.1924, 0.0582, 0.069], ["N", "1a", 0.5529, 0.1322, 0.2013]], "relaxed_in": "r²SCAN+rVV10", "starting_structure": "a measured one from the Crystallography Open Database"}, "ground_state": {"method": "r²SCAN+rVV10", "program": "dft", "energy_above_hull_meV_per_atom": 133, "band_gap_eV": 4.42, "magnetic_order": "none"}, "notes_on_the_results": {"notes": ["Spin–orbit coupling doesn't change the gap in r²SCAN on this structure, and so is taken not to change HSE06's."]}, "run_times": {"this_property": ["HSE06 single point with band energies (80 atoms, 12 k-points, bands at 6 k-points): 46 s on 32 vCPUs (Intel Xeon).", "r²SCAN single point, 2 runs (80 atoms): 24 s (18 k-points) and 54 s (75 k-points) on 16 vCPUs (Intel Xeon).", "r²SCAN single point with band energies, 2 runs (80 atoms, 18 k-points): 47 s (bands at 39 k-points) and 91 s (bands at 89 k-points) on 16 vCPUs (Intel Xeon).", "r²SCAN+SOC single point with band energies (80 atoms, 18 k-points, with a search for the band edges over many further k-points): 4.7 min on 16 vCPUs (Intel Xeon).", "Together these used 2.6 vCPU-hours.", "Of these, the runs added for a study of the band edges with spin–orbit coupling (methods run: r²SCAN, r²SCAN+SOC) used 2.2 vCPU-hours.", "A calculation may also rest on runs that weren't added for it."]}}